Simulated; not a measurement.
{"formula": "AcCl3", "space_group": "P6_3/m", "property": "phonon spectrum", "method": {"name": "harmonic phonons by finite displacements in r²SCAN+rVV10", "program": "The DFT code for the forces and phonopy 4.13 for the interpolation, with our own scripts for the force constants and sums", "known_error": "In our tests of r²SCAN on insulators without moments, the highest optical frequency at Γ, without any longitudinal shift, was typically 1.3% from the measured one (91 crystals) and the entropy at 298 K 1.2% (62), with nine in ten within about 6 and 4%, but one soft polar mode was 30% too low."}, "notes": ["The force constants are from frozen waves at 6 distinct wavevectors, on a superlattice that is at least 15 Å across.", "The LO–TO splitting is from Born charges and ε∞ found by perturbation theory with r²SCAN.", "The sums over the modes are given whether or not the crystal survives to each temperature, and leave out anharmonicity and thermal expansion.", "An instability between the calculated wavevectors could be missed, as could a weak one to a uniform strain.", "The Debye temperature is that of a Debye spectrum with the same mean frequency, and can lie far from the usual one, which rests on the sound waves.", "The dispersion's lines are in the reciprocal axes of the conventional cell, and run from Γ up to the wave that doubles the primitive cell. A point with * is interpolated, which is least sure for the lowest branches, and can make a real mode imaginary. At ζ = 0 the longitudinal modes have their shift for that direction.", "The vibrations are calculated without spin–orbit coupling, which can shift them with such heavy atoms.", "The remaining notes are on the crystal's structure and ground state.", "The gap of a halide in r²SCAN+rVV10 is typically 25 to 35% too narrow, by our tests."], "caution": "The crystal's structure or ground state is in some doubt; see the notes after the results.", "values": {"has_imaginary_modes": false, "highest_frequency_cm-1": 247, "optical_frequencies_at_gamma_cm-1": [66, 87, 87, 121, 141, 152, 152, 157, 157, 160, 160, 169, 175, 175, 186, 186, 199, 199, 203, 203, 247], "frequencies_at_zone_boundary_cm-1": {"M": [25, 44, 57, 63, 69, 81, 128, 134, 144, 146, 150, 152, 164, 166, 177, 183, 190, 191, 193, 199, 201, 211, 236, 244], "L": [57, 57, 66, 66, 98, 98, 125, 125, 133, 133, 151, 151, 164, 164, 172, 172, 181, 181, 201, 201, 206, 206, 232, 232], "A": [67, 67, 67, 67, 98, 98, 132, 132, 132, 132, 158, 158, 158, 158, 160, 160, 180, 180, 209, 209, 209, 209, 229, 229]}, "dispersion_cm-1": {"(ζ, 0, 0)": {"ζ = 0": [0, 0, 0, 66, 87, 87, 121, 141, 152, 157, 157, 160, 160, 169, 175, 175, 179, 186, 199, 199, 203, 203, 234, 247], "ζ = 1/8*": [10, 14, 20, 66, 86, 86, 121, 141, 150, 157, 158, 158, 159, 167, 177, 178, 179, 186, 198, 199, 204, 205, 234, 247], "ζ = 1/4*": [18, 28, 38, 63, 81, 84, 123, 141, 145, 153, 155, 155, 160, 165, 179, 180, 182, 187, 197, 200, 204, 208, 233, 246], "ζ = 3/8*": [23, 39, 54, 60, 75, 82, 125, 138, 142, 148, 152, 153, 162, 166, 178, 182, 187, 190, 194, 199, 203, 210, 235, 245], "ζ = 1/2": [25, 44, 57, 63, 69, 81, 128, 134, 144, 146, 150, 152, 164, 166, 177, 183, 190, 191, 193, 199, 201, 211, 236, 244]}, "(ζ, ζ, 0)": {"ζ = 0": [0, 0, 0, 66, 87, 87, 121, 141, 152, 157, 157, 160, 160, 169, 175, 175, 179, 186, 199, 199, 203, 203, 234, 247], "ζ = 1/6*": [24, 31, 41, 62, 79, 83, 123, 141, 145, 151, 153, 153, 160, 167, 180, 182, 183, 187, 196, 199, 204, 211, 233, 246], "ζ = 1/4*": [36, 43, 53, 58, 70, 83, 127, 139, 143, 146, 149, 149, 159, 171, 178, 185, 187, 191, 193, 199, 201, 216, 234, 242], "ζ = 1/3*": [43, 52, 52, 59, 59, 84, 133, 133, 143, 145, 147, 147, 159, 175, 175, 188, 189, 189, 194, 199, 199, 218, 237, 237], "ζ = 1/2": [25, 44, 57, 63, 69, 81, 128, 134, 144, 146, 150, 152, 164, 166, 177, 183, 190, 191, 193, 199, 201, 211, 236, 244]}, "(0, 0, ζ)": {"ζ = 0": [0, 0, 0, 66, 87, 87, 121, 152, 152, 157, 157, 160, 160, 169, 175, 175, 186, 186, 199, 199, 203, 203, 231, 247], "ζ = 1/8*": [21, 21, 35, 72, 86, 86, 125, 149, 149, 150, 150, 164, 164, 168, 168, 169, 193, 193, 196, 196, 204, 204, 230, 246], "ζ = 1/4": [39, 39, 66, 83, 83, 83, 136, 140, 140, 145, 145, 159, 159, 165, 165, 168, 189, 190, 201, 201, 206, 206, 228, 241], "ζ = 3/8*": [54, 54, 76, 76, 88, 94, 133, 133, 137, 137, 150, 156, 156, 162, 162, 166, 183, 183, 206, 206, 208, 208, 227, 235], "ζ = 1/2": [67, 67, 67, 67, 98, 98, 132, 132, 132, 132, 158, 158, 158, 158, 160, 160, 180, 180, 209, 209, 209, 209, 229, 229]}}, "density_of_states": {"bin_width_cm-1": 20, "percent_of_modes": [0, 3, 7, 8, 7, 0, 12, 14, 16, 12, 12, 7, 2]}, "mean_frequency_cm-1": 148, "mean_frequency_by_element_cm-1": {"Ac": 86, "Cl": 169}, "debye_temperature_of_the_mean_frequency_K": 285, "widest_gap_cm-1": 19, "branch_groups": [{"branches": 6, "range_cm-1": [0, 99], "kinetic_energy_percent": {"Ac": 79, "Cl": 21}}, {"branches": 16, "range_cm-1": [118, 218], "kinetic_energy_percent": {"Cl": 93}}, {"branches": 2, "range_cm-1": [227, 247], "kinetic_energy_percent": {"Cl": 94}}], "zero_point_energy_meV_per_atom": 27.6, "vibrational_free_energy_meV_per_atom": {"50 K": 27, "100 K": 22, "200 K": 1, "298 K": -32, "600 K": -175, "1000 K": -425}, "vibrational_entropy_J_per_K_mol_atoms": {"50 K": 4.5, "100 K": 13.2, "200 K": 27.2, "298 K": 36.5, "600 K": 53.5, "1000 K": 66.1}, "isochoric_heat_capacity_J_per_K_mol_atoms": {"50 K": 8.1, "100 K": 17.0, "200 K": 22.5, "298 K": 23.8, "600 K": 24.6, "1000 K": 24.8}, "isochoric_specific_heat_at_298_K_J_per_g_K": 0.285, "mean_on_site_force_constant_N_per_m": {"Ac": 129, "Cl": 64}, "rms_displacement_along_one_axis_at_298_K_Å": {"Ac": 0.099, "Cl": 0.115}, "rms_displacement_along_one_axis_at_0_K_Å": {"Ac": 0.033, "Cl": 0.056}, "rms_displacement_by_axis_at_298_K_Å": {"Ac": {"c": 0.088, "perpendicular to c": 0.104}, "Cl": {"c": 0.11, "perpendicular to c": 0.117}}}, "structure": {"cell": {"a": 7.615, "c": 4.553}, "sites": [["Ac", "2c", "1/3", "2/3", 0.25], ["Cl", "6h", 0.3861, 0.0867, 0.25]], "relaxed_in": "r²SCAN+rVV10", "starting_structure": "a measured one from the Crystallography Open Database"}, "ground_state": {"method": "r²SCAN+rVV10", "program": "dft", "energy_above_hull_meV_per_atom": 0, "magnetic_order": "none"}, "notes_on_the_results": {"notes": ["The optical frequencies at Γ are without the shift of the longitudinal modes, which takes none above the highest.", "The zone's boundary is listed only where a wave doubles the cell. The softest mode there has 73% of its kinetic energy on Ac and 27% on Cl, and moves the atoms mostly perpendicular to c.", "The remaining notes are on the crystal's structure and ground state.", "Learned potentials relaxed some other structures of this formula and put them higher, and DFT didn't calculate them, so one may still be lower."]}, "run_times": {"this_property": ["r²SCAN+rVV10 single point, 7 runs (8 atoms, 96 k-points): 38 s to 3.9 min each on 4 vCPUs (AMD EPYC), summing to 24 min.", "r²SCAN+rVV10 single point, 24 runs: from 86 s (16 atoms, 48 k-points) to 4.3 min (32 atoms, 24 k-points) on 16 vCPUs (AMD EPYC), summing to 61 min.", "r²SCAN DFPT permittivity and Born charges with their ground state (8 atoms, 45 k-points, 96-point k-mesh for the field's response in a reduced basis, 640-point k-mesh for the sum of the electric susceptibility): 3.4 min on 4 vCPUs (AMD EPYC).", "phonopy, phonon spectrum and thermal properties from given force constants (8 atoms): 2 s on 4 vCPUs (Intel Xeon).", "phonopy, phonon density of states from given force constants (8 atoms): 1 s on 4 vCPUs (Intel Xeon).", "phonopy, phonon dispersion from given force constants (8 atoms): 1 s on 4 vCPUs (Intel Xeon).", "Together these used 18 vCPU-hours."]}}